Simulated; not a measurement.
{"material": "PtTe₂ on MoSe₂", "family": "stacked monolayers of transition-metal dichalcogenides", "design": {"first": "MoSe2", "second": "PtTe2"}, "what": "The band offsets of one monolayer on another. The barrier for an electron is the second sheet's conduction edge less the first's, and for a hole the first's valence edge less the second's. Where a sheet's two faces are of different elements, the one named last faces the other sheet. A polar sheet's free structure may be given either way up. No sheet's stability was tested. Structures are Cartesian, in Å.", "method": "Each free sheet is relaxed in r²SCAN+rVV10 within its structure type, after a rough relaxation in PBEsol. Its band edges against the vacuum are HSE06's, with r²SCAN's shift by spin–orbit coupling. A slightly strained common cell, relaxed in r²SCAN+rVV10, adds the dipole that joining makes. It stands for a twisted or incommensurate stack, on which the spacing and binding depend. The sheets' mixing of states and screening of each other are left out, as are excitons, and an alloy is one ordered cell. All is in VASP, without spin polarisation.", "check_against_measurements": {"summary": "Five measured barriers for electrons, all between dichalcogenides of Mo, W or Pt, were missed by 0.07 eV on average, and the difference between two that share a sheet by 0.13 eV, against 0.29 for predicting no change. Three are differences of excitons' energies that neglect their binding, so are probably too small (Baranowski 2017, Catanzaro 2023, Zhao 2024), one is converted from a valence offset (Li 2021, with Goryca 2019's gaps), and the only one from tunnelling spectra was missed by 0.26 eV (Zhang 2025). No polar sheet, no sheet of Zr, Hf or Pd, and no gap or binding energy was checked.", "properties": {"barrier for electrons": {"bar": "missed, with only five measured junctions and four independent changes, where it asks for six of each (their error in a change was 0.13 eV, against 0.29 for predicting none)", "least_change_taken_as_resolved": "0.3 eV"}}, "failed": {"barrier for holes": "an error in a change of 1.12 eV, against a bar of 0.35 and 1.07 for predicting no change, mostly through three doubtful measurements among nine"}}, "caution": "Some of these results are doubtful; see the notes after them.", "first": {"name": "MoSe2", "formula": "MoSe2", "structure_type": "trigonal prisms, like MoS₂", "edges_against_the_facing_vacuum_eV": {"r2SCAN": {"valence": -5.551, "conduction": -3.987}, "HSE06": {"valence": -5.744, "conduction": -3.84}, "HSE06_with_spin_orbit_shift": {"valence": -5.643, "conduction": -3.849}}, "edges_in_this_cell's_zone": ["K", "K"], "gap_eV": 1.795, "least_direct_gap_eV": 1.795, "vacuum_rise_from_far_to_facing_side_eV": 0.0, "before_relaxing": {"symbols": ["Se", "Mo", "Se"], "cell": [[3.3536, 0.0, 0.0], [-1.6768, 2.904303, 0.0], [0.0, 0.0, 17.349461]], "positions": [[-0.0, 1.936202, 7.0], [0.0, 0.0, 8.674731], [-0.0, 1.936202, 10.349461]]}, "relaxed": {"symbols": ["Se", "Mo", "Se"], "cell": [[3.307754, 0.0, 0.0], [-1.653877, 2.864599, 0.0], [0.0, 0.0, 17.318361]], "positions": [[-0.0, 1.909733, 7.0], [-0.0, 0.0, 8.65918], [-0.0, 1.909733, 10.318361]]}}, "second": {"name": "PtTe2", "formula": "PtTe2", "structure_type": "octahedra, like CdI₂", "edges_against_the_facing_vacuum_eV": {"r2SCAN": {"valence": -4.886, "conduction": -4.085}, "HSE06": {"valence": -4.987, "conduction": -3.945}, "HSE06_with_spin_orbit_shift": {"valence": -4.587, "conduction": -3.94}}, "edges_in_this_cell's_zone": ["Γ", "0.79 Å⁻¹ from Γ"], "gap_eV": 0.646, "least_direct_gap_eV": 1.376, "vacuum_rise_from_far_to_facing_side_eV": 0.0, "before_relaxing": {"symbols": ["Te", "Pt", "Te"], "cell": [[3.9182, 0.0, 0.0], [-1.9591, 3.393261, 0.0], [0.0, 0.0, 17.092035]], "positions": [[0.0, 2.262174, 7.0], [0.0, 0.0, 8.546017], [1.9591, 1.131087, 10.092035]]}, "relaxed": {"symbols": ["Te", "Pt", "Te"], "cell": [[3.96068, 0.0, 0.0], [-1.98034, 3.43005, 0.0], [0.0, 0.0, 16.809308]], "positions": [[-0.0, 2.2867, 7.0], [-0.0, 0.0, 8.404654], [1.98034, 1.14335, 9.809308]]}}, "alignment": "type I, with both carriers lowest in PtTe₂", "barriers_from_first_into_second_eV": {"electron": -0.159, "hole": -0.99}, "stack": {"principal_strains": [[0.0187, 0.0187], [-0.0177, -0.0177]], "spacing_A": 3.615, "rigid_binding_meV_per_A2": 15.8, "rise_of_second_sheet_by_the_dipole_eV": -0.067, "before_relaxing": {"symbols": ["Se", "Mo", "Se", "Se", "Mo", "Se", "Se", "Mo", "Se", "Se", "Mo", "Se", "Te", "Pt", "Te", "Te", "Pt", "Te", "Te", "Pt", "Te"], "cell": [[6.738913, 0.0, 0.0], [-3.369456, 5.83607, 0.0], [0.0, 0.0, 23.556669]], "positions": [[0.0, 1.945357, 7.0], [0.0, 0.0, 8.65918], [0.0, 1.945357, 10.318361], [-1.684728, 4.863392, 7.0], [-1.684728, 2.918035, 8.65918], [-1.684728, 4.863392, 10.318361], [3.369457, 1.945357, 7.0], [3.369457, 0.0, 8.65918], [3.369457, 1.945357, 10.318361], [1.684729, 4.863392, 7.0], [1.684729, 2.918035, 8.65918], [1.684729, 4.863392, 10.318361], [2.556304, 0.17, 16.556669], [3.679457, 2.115357, 15.152015], [1.433152, 2.115357, 13.747361], [-0.813152, 2.115357, 16.556669], [0.31, 4.060714, 15.152015], [-1.936304, 4.060714, 13.747361], [2.556305, 4.060714, 16.556669], [0.31, 0.17, 15.152015], [4.802609, 0.17, 13.747361]]}, "relaxed": {"symbols": ["Se", "Mo", "Se", "Se", "Mo", "Se", "Se", "Mo", "Se", "Se", "Mo", "Se", "Te", "Pt", "Te", "Te", "Pt", "Te", "Te", "Pt", "Te"], "cell": [[6.738913, 0.0, 0.0], [-3.369456, 5.83607, 0.0], [0.0, 0.0, 23.770526]], "positions": [[-0.000581, 1.945239, 7.000731], [-0.000967, 0.000312, 8.63712], [-0.00403, 1.945737, 10.277735], [-1.68464, 4.864009, 7.0], [-1.685104, 2.919126, 8.637963], [-1.682581, 4.868832, 10.269722], [3.369731, 1.945444, 7.001163], [3.371146, 0.00087, 8.637274], [3.37072, 1.946187, 10.282603], [1.684878, 4.862823, 7.000417], [1.684371, 2.915866, 8.637975], [1.685416, 4.856975, 10.274377], [2.555152, 0.168194, 16.770526], [3.679427, 2.115316, 15.334887], [1.439026, 2.116394, 13.887935], [-0.811682, 2.115404, 16.769566], [0.310568, 4.06037, 15.328205], [-1.939276, 4.052315, 13.894566], [2.555474, 4.062365, 16.770193], [0.310318, 0.170435, 15.326482], [4.799381, 0.177066, 13.89055]]}}, "notes_on_the_results": {"warnings": ["One barrier is too near zero for this method to settle the type of alignment."]}, "run_times": ["r²SCAN+rVV10 relaxation of a free sheet in VASP, on 10×10 k-points (3 atoms): 293 s on 16 vCPUs (Intel Xeon).", "r²SCAN and HSE06 bands of a free sheet in VASP, on 18×18 k-points (3 atoms): 258 s on 16 vCPUs (Intel Xeon).", "r²SCAN bands of a free sheet with spin–orbit coupling in VASP, on 36×36 k-points (3 atoms): 449 s on 16 vCPUs (Intel Xeon).", "r²SCAN+rVV10 relaxation of a free sheet in VASP, on 8×8 k-points (3 atoms): 242 s on 16 vCPUs (AMD EPYC).", "r²SCAN and HSE06 bands of a free sheet in VASP, on 12×12 k-points (3 atoms): 158 s on 16 vCPUs (Intel Xeon).", "r²SCAN bands of a free sheet with spin–orbit coupling in VASP, on 24×24 k-points (3 atoms): 163 s on 16 vCPUs (Intel Xeon).", "r²SCAN+rVV10 search for the stack's spacing in VASP, on 3×3 k-points (21 atoms): 382 s on 16 vCPUs (Intel Xeon).", "r²SCAN+rVV10 relaxation of the stack in VASP, on 3×3 k-points (21 atoms): 463 s on 16 vCPUs (Intel Xeon).", "r²SCAN+rVV10 energy and dipole of the stack in VASP, on 3×3 k-points (21 atoms): 223 s on 16 vCPUs (Intel Xeon).", "r²SCAN+rVV10 energy and dipole of the stack's lower sheet in VASP, on 3×3 k-points (12 atoms): 216 s on 16 vCPUs (AMD EPYC).", "r²SCAN+rVV10 energy and dipole of the stack's upper sheet in VASP, on 3×3 k-points (9 atoms): 117 s on 16 vCPUs (AMD EPYC)."]}